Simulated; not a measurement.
{"subject": "Diffusion of one Ir adatom on Rh(100)", "series": ["Adatoms on Rh(100), in which the adatom changes", "Ir adatoms on metals' fcc (100) faces, in which the substrate's metal changes"], "substrate": "The cell has Rh₈₀ and one adatom, in 10.71 × 10.71 Å at 90°, and is 23.1 Å high. It was cut from the fcc crystal (a = 3.788 Å in r²SCAN+rVV10), with close-packed rows along x, and its lowest 32 atoms are held. The clean slab was relaxed in each semilocal method, also from one random shake, which found nothing lower by over 0.02 eV. No other reconstruction was tried, whatever the real face does.", "method": {"r²SCAN+rVV10": "Plane-wave PAW in the DFT code, with a cutoff of 570 eV (the middle of a smooth one), 3 × 3 k-points centred on Γ, Gaussian smearing of 0.15 eV extrapolated to zero, and a dipole correction. Spin is collinear, with a free moment. Each site and saddle is converged to 0.03 eV/Å on DFT's own forces, and each saddle's DFT curvature along its path is negative or nearly zero, unless a doubt says otherwise. Forces had an SCF tolerance of 1e-6 eV an atom, which is looser than the default. Each energy had the default, and the program's search for lower electronic states.", "PBEsol": "Converged in the same way at its own lattice constant (-0.2%), with a cutoff of 420 eV. Its points began at r²SCAN+rVV10's, and it had no search of its own for other sites or paths.", "RPBE": "Converged in the same way at its own lattice constant (+1.7%), with a cutoff of 420 eV. Its points began at r²SCAN+rVV10's, and it had no search of its own for other sites or paths.", "search": "The learned potential PET-MAD-S v1.6.0, corrected to this case's 16 r²SCAN+rVV10 points, proposed the structures. From 5 unlike places it found 1 site and traced 1 path between sites, and 2 exchanges with one surface atom, of which DFT followed the lowest if it came within about 0.6 eV of the hops. Every energy here is DFT's, but which sites a saddle joins, and the stability of each point in other directions, rest on that corrected potential.", "left_out": "The energies have no zero-point or thermal part, and no spin–orbit coupling. The cell is neutral, and the surface has no defects but those named."}, "known_errors": ["Against 87 measured barriers on flat faces, mostly of metals, r²SCAN+rVV10's median error is 26% (0.08 eV), more often too high than too low, which misses our mark of 20%. Between cases that share an adatom or a substrate and differ by over 0.1 eV, it has the right order in 169 of 186 pairs, with a mean error of 47% of the mean difference. The measurements have errors too, and those of different laboratories sometimes differ severalfold. On the 67 that all three have, the median errors are 25% in r²SCAN+rVV10, 26% in PBEsol and 19% in RPBE.", "Against 26 measured adsorption energies of metal atoms, nearly all on metals, r²SCAN+rVV10's median error is 26% (0.53 eV; always guessing the measured median gives 15%), and it binds too strongly in 21. That misses our mark of 10%.", "A harder search from other starts, begun on another potential, was made for 24 random cases of this sort. It changed none of 31 barriers by over 0.03 eV, and 2 more had a value in only one of the searches. Rearranged structures are only met by chance, and it met one over 0.1 eV below the usual search's lowest in 1 of those cases. In one its lowest site was 1.6 eV (20%) higher.", "In 15 random cases on flat metals, two more layers with a finer k-mesh and more vacuum changed barriers by a mean of 0.01 eV (2% of their mean size) and at most 0.03 eV, and adsorption energies by a mean of 0.04 eV (1% or less of their mean size) and at most 0.14 eV. In 1 case the larger cell gave no barrier. In one more the two cells' lowest sites were unlike structures, 2.8 eV apart.", "In 11 random cases on flat metals, a wider cell changed barriers by a mean of 0.01 eV (3% of their mean size) and at most 0.07 eV, and adsorption energies by a mean of 0.04 eV (1% of their mean size) and at most 0.11 eV. In one more the two cells' lowest sites were unlike structures, 1.1 eV apart."], "meanings": "An adsorption energy is from the clean slab and the free atom, and is negative where the atom binds. A barrier for hopping is the highest saddle on the lowest route that was found from the adatom's lowest site to a copy of it, less that site's energy. A structure counts as rearranged, and not as a site, if an atom of the slab has left its place, or if the adatom lies over 2 Å below where it would touch the slab from above (by covalent radii). In an exchange the adatom takes a surface atom's place, and that atom becomes the adatom. Its barrier also counts from the lowest site.", "doubts": ["Some of these results are doubtful; see the notes after them."], "energies_eV": {"barrier for hopping, in the easiest direction": {"r²SCAN+rVV10": 1.188, "PBEsol": 1.243, "RPBE": 1.076}, "barrier for exchange with a surface atom": {"r²SCAN+rVV10": 0.918, "PBEsol": 1.009, "RPBE": 0.817}, "adsorption energy": {"r²SCAN+rVV10": -6.171, "PBEsol": -6.849, "RPBE": -5.3}}, "agreement_between_methods": ["The barrier for hopping spans 0.167 eV among these 3 methods, or 14% of their mean size.", "The adsorption energy spans 1.549 eV among these 3 methods, or 25% of their mean size.", "Of the easiest hop and exchange, exchange is lower in r²SCAN+rVV10, PBEsol and RPBE.", "They agree on the sign of each energy that more than one of them gives."], "rates_per_second": {"about": "At 25, 100, 250 and 400 °C, for crossing one copy of that saddle from the site that its barrier counts from, by transition-state theory with no tunnelling or recrossing. Every method takes r²SCAN+rVV10's prefactors, which treat the adatom alone, on a held slab, as a quantum harmonic oscillator. The prefactors haven't been checked against measurements, and an error of 0.1 eV in a barrier changes a rate 49-fold at 25 °C and 5.6-fold at 400 °C.", "hopping, in the easiest direction": {"prefactor": "2.2e12, 2.2e12, 2.2e12, 2.2e12 (from vibrations of 2.9, 2.9 and 4.3 THz at the site, and 3.5 and 4.6 THz across the saddle)", "r²SCAN+rVV10": "1.8e-8, 2.0e-4, 7.8e0, 2.8e3", "PBEsol": "2.1e-9, 3.5e-5, 2.3e0, 1.1e3", "RPBE": "1.4e-6, 6.4e-3, 9.4e1, 1.9e4", "fastest_over_slowest": "6.7e2, 1.8e2, 41, 18"}, "exchange with a surface atom": {"prefactor": "2.2e12, 2.2e12, 2.2e12, 2.2e12 (assumed to be that for hopping in the easiest direction, so these rates may be tenfold off or more)", "r²SCAN+rVV10": "6.6e-4, 8.7e-1, 3.1e3, 2.9e5", "PBEsol": "1.9e-5, 5.1e-2, 4.1e2, 6.1e4", "RPBE": "3.4e-2, 2.0e1, 2.9e4, 1.7e6", "fastest_over_slowest": "1.8e3, 3.9e2, 71, 27"}}, "routes_in_r²SCAN+rVV10": {"barrier for hopping, in the easiest direction": "Routes of this height span the whole plane. On the corrected potential one of them has 1 move, of 2.7 Å, and advances by (0.0, 2.7) Å.", "barrier for exchange with a surface atom": "On the corrected potential the Rh atom that is pushed out ends 3.7 Å from where the adatom was."}, "sites_and_saddles_in_r²SCAN+rVV10": {"lowest site": {"place": "a fourfold hollow", "nearest_neighbours_A": "4 Rh at 2.49", "height_over_the_clean_slab's_outermost_atom_A": 1.62, "most_displaced_atom_of_the_slab": "Rh, by 0.09 Å", "adatom's_Bader_charge_e": -0.15, "adatom's_Hirshfeld_moment_muB": 1.17, "cell's_moment_muB": 2.88, "change_in_the_work_function_eV": -0.19, "atoms_around_the_adatom_A": "Ir 0.00 0.00 0.00; Rh 1.38 1.38 -1.55; Rh -1.38 1.38 -1.55; Rh 1.38 -1.38 -1.55; Rh -1.38 -1.38 -1.55; Rh 0.00 0.00 -3.42"}, "saddle of the hop": {"energy_over_the_lowest_site_eV": 1.188, "place": "a bridge", "nearest_neighbours_A": "2 Rh at 2.33", "height_over_the_clean_slab's_outermost_atom_A": 1.82, "most_displaced_atom_of_the_slab": "Rh, by 0.17 Å", "adatom's_Bader_charge_e": -0.14, "adatom's_Hirshfeld_moment_muB": 1.45, "cell's_moment_muB": 3.04, "change_in_the_work_function_eV": -0.23, "adatom's_rough_share_of_the_motion_along_the_path": 0.95, "atoms_around_the_adatom_A": "Ir 0.00 0.00 0.00; Rh -1.51 0.00 -1.78; Rh 1.51 0.00 -1.78; Rh -1.35 2.68 -1.79; Rh -1.35 -2.68 -1.79; Rh 1.36 2.68 -1.79; Rh 1.36 -2.68 -1.79; Rh 0.00 1.34 -3.60; Rh 0.00 -1.34 -3.60"}, "saddle of the exchange": {"energy_over_the_lowest_site_eV": 0.918, "nearest_neighbours_A": "1 Rh at 2.35, 2 Rh at 2.40, 1 Rh at 2.78", "height_over_the_clean_slab's_outermost_atom_A": 1.34, "most_displaced_atom_of_the_slab": "Rh, by 1.56 Å, with its neighbours 1 Ir at 2.35, 2 Rh at 2.42 Å", "adatom's_Bader_charge_e": -0.14, "adatom's_Hirshfeld_moment_muB": 0.73, "cell's_moment_muB": 1.71, "change_in_the_work_function_eV": 0.0, "adatom's_rough_share_of_the_motion_along_the_path": 0.11, "atoms_around_the_adatom_A": "Ir 0.00 0.00 0.00; Rh -1.66 -1.66 -0.16; Rh -0.97 1.75 -1.32; Rh 1.75 -0.97 -1.32; Rh 1.74 1.74 -1.30; Rh 0.40 0.40 -3.15; Rh -2.27 0.40 -3.13; Rh 0.40 -2.27 -3.13; Rh -0.91 -3.64 -1.33; Rh -3.64 -0.91 -1.33"}, "end of the exchange": {"nearest_neighbours_A": "1 Rh at 2.49, 1 Rh at 2.63, 5 Rh at 2.64, 2 Rh at 2.71", "height_over_the_clean_slab's_outermost_atom_A": 0.02, "most_displaced_atom_of_the_slab": "Rh, by 2.48 Å, with its neighbours 1 Ir at 2.49, 2 Rh at 2.53, 1 Rh at 2.55 Å", "place": "in the place of the atom that it pushed out", "adatom's_Bader_charge_e": -0.16, "adatom's_Hirshfeld_moment_muB": 0.17, "cell's_moment_muB": 1.16, "change_in_the_work_function_eV": -0.29, "atoms_around_the_adatom_A": "Ir 0.00 0.00 0.00; Rh -1.31 -1.31 1.66; Rh 1.33 1.33 -1.84; Rh 2.64 0.00 -0.02; Rh 0.00 2.64 -0.02; Rh 1.33 -1.35 -1.84; Rh -1.35 1.33 -1.84; Rh -1.35 -1.35 -1.82; Rh -2.71 0.02 0.02; Rh 0.02 -2.71 0.02; Rh -0.02 -0.02 -3.75; Rh 2.67 2.67 -0.02; Rh 2.67 -2.71 -0.02; Rh -2.71 2.67 -0.02; Rh -2.70 -2.70 0.04"}}, "clean_surface": {"work_function_eV": {"r²SCAN+rVV10": 5.21, "PBEsol": 5.24, "RPBE": 4.9}, "top_layer's_d_band_centre_from_the_Fermi_level_eV": {"r²SCAN+rVV10": {"Rh": -1.83}}}, "free_atom": {"moment_muB": {"r²SCAN+rVV10": 3.0, "PBEsol": 3.0, "RPBE": 3.0}}, "notes_on_the_results": {"doubts": ["For the clean slab, the program warned in r²SCAN+rVV10 that it couldn't rule out a lower magnetic state.", "For the lowest site, saddle of the hop, saddle of the exchange and end of the exchange, the program warned in r²SCAN+rVV10 that it couldn't confirm the electronic state as the lowest.", "The methods give the adatom unlike spins at its lowest site, with 1.2 μB in r²SCAN+rVV10, 0.0 μB in PBEsol and 0.0 μB in RPBE."]}, "run_times": ["r²SCAN+rVV10 relaxation of a bulk metal in the DFT code (1 atoms): 9 s on 8 vCPUs (AMD EPYC).", "r²SCAN+rVV10 relaxation of a clean slab (80 atoms): 1,579 s on 16 vCPUs (AMD EPYC).", "search for sites and paths on the learned potential PET-MAD-S v1.6.0 (81 atoms): 259 s on 8 vCPUs (AMD EPYC).", "r²SCAN+rVV10 single points that steer the search in the DFT code, 2 runs (81 atoms): 547 to 936 s each on 16 vCPUs (AMD EPYC, Intel Xeon).", "search for sites and paths on the learned potential PET-MAD-S v1.6.0, corrected to the DFT points so far, 3 runs (81 atoms): 106 to 270 s each on 8 vCPUs (AMD EPYC, Intel Xeon).", "r²SCAN+rVV10 points that settle a minimum, and its search for lower states, in the DFT code, 2 runs (81 atoms): 6,278 to 8,583 s each on 16 vCPUs (AMD EPYC, AMD EPYC 9755).", "r²SCAN+rVV10 points that settle a saddle, and its search for lower states, in the DFT code, 2 runs (81 atoms): 184 to 257 s each on one H100.", "r²SCAN+rVV10 single point of a clean slab, with the search for lower states, in the DFT code (80 atoms): 2,273 s on 16 vCPUs (AMD EPYC).", "r²SCAN+rVV10 states of a free atom in the DFT code (1 atoms): 242 s on 8 vCPUs (AMD EPYC).", "r²SCAN+rVV10 single points for the adatom's vibrations in the DFT code (81 atoms): 1,494 s on 16 vCPUs (AMD EPYC).", "r²SCAN+rVV10 single points for the adatom's vibrations in the DFT code (81 atoms): 70 s on one H100.", "PBEsol relaxation of a bulk metal in the DFT code (1 atoms): 8 s on 8 vCPUs (AMD EPYC).", "PBEsol relaxation of a clean slab, 2 runs (80 atoms): 23 to 301 s each on 16 vCPUs (AMD EPYC).", "PBEsol single point of a clean slab, with the search for lower states, in the DFT code (80 atoms): 259 s on 16 vCPUs (AMD EPYC).", "PBEsol states of a free atom in the DFT code (1 atoms): 30 s on 8 vCPUs (AMD EPYC).", "PBEsol points that settle a minimum, and its search for lower states, in the DFT code (81 atoms): 555 s on 16 vCPUs (Intel Xeon 6975P-C).", "PBEsol points that settle a saddle, and its search for lower states, in the DFT code, 2 runs (81 atoms): 50 to 62 s each on one H100.", "RPBE relaxation of a bulk metal in the DFT code (1 atoms): 8 s on 8 vCPUs (AMD EPYC).", "RPBE relaxation of a clean slab, 2 runs (80 atoms): 21 to 274 s each on 16 vCPUs (AMD EPYC).", "RPBE single point of a clean slab, with the search for lower states, in the DFT code (80 atoms): 300 s on 16 vCPUs (AMD EPYC).", "RPBE states of a free atom in the DFT code (1 atoms): 49 s on 8 vCPUs (AMD EPYC).", "RPBE points that settle a minimum, and its search for lower states, in the DFT code (81 atoms): 795 s on 16 vCPUs (AMD EPYC).", "RPBE points that settle a saddle, and its search for lower states, in the DFT code, 2 runs (81 atoms): 49 to 62 s each on one H100."]}